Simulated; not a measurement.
{"formula": "NiGeS", "space_group": "Pca2_1", "property": "infrared spectrum", "method": {"name": "r²SCAN, from the harmonic vibrations at Γ and the Born charges", "program": "dft", "known_error": "In our tests of r²SCAN on 200 measured infrared and Raman lines of 41 crystals, half of the frequencies were within 1.6% and nine in ten within 7%, soft ones worst, but no intensity was compared with a measurement."}, "notes": ["By symmetry, the optical modes are 9A2, seen in Raman spectra alone; and 8A1 + 8B1 + 8B2, seen in both Raman and infrared spectra.", "Only a few kinds of bond are examined in naming a mode's motion, so it may also stretch others.", "The lines are at their harmonic, transverse frequencies. Stability away from Γ wasn't calculated. Intensities are areas, averaged over directions and for a mole of the formula as it's written. A relative one has the largest as 100, and is null where symmetry forbids the line. Brackets give the direction of the field that is absorbed. Only the main shares of the kinetic energy are given."], "caution": "Some of these results are doubtful; see the notes after them.", "values": {"infrared_active_lines": 24, "strongest_line_cm-1": null}, "structure": {"cell": {"a": 5.618, "b": 5.65, "c": 5.594}, "sites": [["Ni", "4a", 0.0058, 0.2372, 0], ["Ge", "4a", 0.1181, 0.628, 0.1143], ["S", "4a", 0.12, 0.1309, 0.3779]], "relaxed_in": "r²SCAN", "starting_structure": "a calculated one, made by putting other elements into a structure from the Materials Project or the Crystallography Open Database and relaxing it with the learned potential PET-OMat"}, "ground_state": {"method": "r²SCAN", "program": "dft", "energy_above_hull_meV_per_atom": 11, "magnetic_order": "none"}, "notes_on_the_results": {"notes": ["In r²SCAN the gap is only 0.19 eV, under the 0.3 eV that we ask of an infrared spectrum. So the spectrum's numbers are only as calculated, and none but the number of lines counts as a value.", "The second strongest line, at 193 cm⁻¹, is 100% as strong as the strongest, so a small error could make them change places.", "The Born charges, as means over directions and each element's atoms, are −2.55 for Ni, 3.61 for Ge and −1.06 for S. A line's dipole needn't follow from the mean Born charges, since their principal values run from −3.36 to −2.03 for Ni and from −1.45 to −0.64 for S.", "The remaining notes are on the crystal's structure and ground state.", "The crystal lies 11 meV per atom above another structure of this formula, one from our own calculations in space group Pmn2_1.", "In r²SCAN, a gap as narrow as this crystal's is often half the real one, or less."]}, "run_times": {"this_property": ["r²SCAN DFPT Γ-point phonons, permittivity and Born charges with their ground state (12 atoms, 240 k-points, further k-points of its own for the field's response): 5.0 min on 16 vCPUs (Intel Xeon)."]}}